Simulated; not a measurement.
{"formula": "Mg8Ag2Ga", "space_group": "Immm", "property": "relaxed structure and formation energy", "method": {"name": "r²SCAN", "program": "dft", "known_error": "On alloys and other crystals with few anions or none in our tests, it missed measured formation enthalpies by 0.05 eV per atom and volumes by 1.5% on average. Its competing phases and elements may have used any of our builds. Put on one zero, their energies agreed within 0.13 meV per atom in nine of ten, but about one magnetic run in fifty ended in another state."}, "notes": ["A learned potential took the relaxation's first steps, and DFT finished it. No distortion of lower symmetry was looked for, except any that an order of spins or orbitals brings, so the crystal may be unstable against one.", "The hull is built from a list of measured and predicted phases of these elements, in the same method. Most of those were relaxed by a learned potential and then loosely by DFT, which in a few left the potential's cell as it was.", "In our tests the cohesive energies of 22 transition metals missed by 0.4 eV per atom on average, and a compound carries its elements' errors in proportion.", "The states at the Fermi level are averaged over about 0.1 eV.", "A label such as Mg1 counts that element's sites, in the structure's order.", "The formation energy is relative to hcp Mg, fcc Ag and α-Ga."], "caution": "Some of these results are doubtful; see the notes after them.", "structure": {"cell": {"a": 4.659, "b": 6.816, "c": 13.998}, "sites": [["Mg", "4g", 0, 0.2805, 0], ["Mg", "4i", 0, 0, 0.1677], ["Mg", "8l", 0, 0.2305, 0.3459], ["Ag", "4j", 0.5, 0, 0.32], ["Ga", "2b", 0, 0.5, 0.5]], "relaxed_in": "r²SCAN", "before_relaxation": {"source": "a calculated one from the Alexandria database", "space_group": "C2/m", "cell": {"a": 15.814, "b": 4.675, "c": 6.725, "beta": 113.36}, "sites": [["Mg", "4i", 0.1097, 0, 0.4396], ["Mg", "4i", 0.1669, 0, 0.9305], ["Mg", "4i", 0.3146, 0, 0.7459], ["Mg", "4i", 0.4804, 0, 0.241], ["Ag", "4i", 0.32, 0, 0.3271], ["Ga", "2a", 0, 0, 0]]}}, "values": {"formation_energy_eV_per_atom": -0.111, "energy_above_hull_meV_per_atom": 27, "cohesive_energy_eV_per_atom": 2.13, "band_gap_eV": 0.0, "states_at_fermi_level_per_eV_per_atom": 0.28, "unenhanced_sommerfeld_coefficient_mJ_per_K2_per_mol_of_atoms": 0.66, "density_g_per_cm3": 3.59, "volume_Å3_per_atom": 20.2, "magnetic_order": "none", "dimensions_of_bonding": 3, "is_polar": false, "nearest_neighbours_Å": {"Mg–Ag": 2.83, "Mg–Ga": 2.83, "Mg–Mg": 2.95}, "neighbours": {"Mg1": "2 Ag at 2.93 Å, 7 Mg (1 at 2.99, 2 at 3.03 and 4 at 3.18 Å) and 2 Ga at 3.01 Å", "Mg2": "8 Mg (2 at 2.95, 4 at 2.97 and 2 at 3.03 Å), 4 Ag (2 at 3.16 and 2 at 3.41 Å) and 2 Ga at 3.31 Å", "Mg3": "1 Ga at 2.83 Å, 3 Ag (2 at 2.83 and 1 at 2.96 Å) and 6 Mg at 2.95 to 3.18 Å", "Ag": "12 Mg at 2.83 to 3.41 Å [distorted anticuboctahedron]", "Ga": "12 Mg (4 at 2.83, 4 at 3.01 and 4 at 3.31 Å) [cuboctahedron]"}, "lowest_mixture_of_other_formulas": [{"formula": "Mg26Ag7", "space_group": "Fm-3", "share_of_atoms": 0.375, "formation_energy_eV_per_atom": -0.117, "structure_is_from": "the Materials Project"}, {"formula": "Mg5Ga2", "space_group": "Ibam", "share_of_atoms": 0.318, "formation_energy_eV_per_atom": -0.142, "structure_is_from": "the Materials Project"}, {"formula": "Mg2Ag", "space_group": "Fd-3m", "share_of_atoms": 0.307, "formation_energy_eV_per_atom": -0.16, "structure_is_from": "Alexandria"}], "energy_above_that_mixture_meV_per_atom": 27}, "notes_on_the_results": {"notes": ["The crystal's relaxation moved far from the starting structure.", "The crystal's relaxation began in space group C2/m with 11 atoms in the primitive cell, and ended within 0.03 Å of the higher symmetry of space group Immm.", "No other structure of this formula was found to lie lower.", "No moments survive from a start with parallel spins."]}, "run_times": {"relaxation_and_ground_state": ["The learned potential PET-MAD, first guess at the structure, which DFT may not use (11 atoms): 13 s on 4 vCPUs (AMD EPYC).", "r²SCAN single point, 2 runs (11 atoms): 11 s (135 k-points, light settings) and 16 s (48 k-points, spin-polarised) on 4 vCPUs (AMD EPYC).", "r²SCAN single point (11 atoms, 135 k-points, spin-polarised, light settings): 10 s on 16 vCPUs (AMD EPYC).", "r²SCAN relaxation, 3 runs (11 atoms): from 18 s (160 k-points, 5 steps) to 22 s (384 k-points, 6 steps) on 16 vCPUs (AMD EPYC), summing to 59 s.", "r²SCAN single point with band energies (11 atoms, 192 k-points, bands at 278 k-points): 15 s on 16 vCPUs (AMD EPYC).", "Together these used 25 vCPU-minutes."]}}